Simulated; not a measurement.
{"material": "amorphous Si₆₈Ca₂₆B₆ oxynitride with 45% N", "nominal_atomic_percent": {"B": 2.5, "Ca": 10.85, "N": 26.22, "O": 32.04, "Si": 28.38}, "how_its_cells_were_made": "The learned potential PET-MAD-S 1.6 cooled 6 melts of about 101 atoms (starting temperature 3800 to 4400 K) at 100 to 120 K/ps, with its pressure corrected to DFT's, to 45% of their starting temperature, and then to 300 K in a few ps. VASP, in r²SCAN+rVV10 without spin, then relaxed each glass's atoms and volume at 0 K. Springs kept the hot anions from pairing. So fast a quench leaves more disorder than a real glass has, and the composition may really crystallise or unmix.", "caution": "Some of these results are doubtful; see the notes after them.", "cell": "Number 5 of 6. One cell's values scatter about the glass's.", "atoms_in_the_cell": {"B": 3, "Ca": 11, "N": 27, "O": 33, "Si": 29}, "structure": {"method": "A learned potential's quench, last relaxed in r²SCAN+rVV10 by our DFT code.", "cubic_cell_side_angstrom": 11.089, "positions_angstrom": {"B": [[0.28, 4.17, 3.07], [4.73, 2.63, 7.39], [3.51, 0.22, 10.03]], "Ca": [[2.96, 7.91, 4.07], [10.07, 7.86, 4.74], [8.49, 8.82, 1.86], [8.06, 9.7, 8.24], [9.78, 0.7, 2.97], [4.81, 3.56, 10.2], [7.43, 2.54, 6.87], [2.83, 0.09, 1.72], [10.79, 4.2, 7.93], [5.81, 1.96, 3.3], [6.3, 0.41, 0.09]], "N": [[8.29, 2.56, 2.45], [10.27, 1.13, 10.45], [8.49, 0.36, 6.17], [10.75, 0.04, 7.78], [10.12, 8.56, 7.26], [5.02, 7.32, 5.23], [3.21, 6.96, 2.05], [9.71, 6.02, 6.19], [10.82, 7.71, 2.46], [3.1, 7.23, 10.21], [4.28, 9.3, 7.35], [10.55, 10.31, 1.42], [1.62, 8.75, 0.52], [5.08, 10.95, 2.04], [10.78, 3.0, 3.73], [0.2, 0.53, 4.98], [1.54, 9.73, 3.22], [5.76, 5.94, 2.72], [10.03, 4.07, 10.34], [7.24, 4.89, 6.87], [4.73, 2.24, 6.02], [1.6, 9.25, 8.57], [5.18, 5.85, 0.22], [10.28, 4.95, 2.54], [0.99, 2.4, 8.62], [3.31, 1.5, 10.11], [3.72, 9.98, 10.0]], "O": [[1.98, 9.67, 5.88], [10.09, 6.26, 8.86], [6.77, 9.39, 6.1], [6.74, 11.07, 4.09], [5.77, 2.64, 8.29], [7.83, 7.3, 7.92], [7.73, 5.43, 9.63], [2.72, 0.5, 7.62], [2.82, 0.71, 4.49], [7.66, 6.67, 4.57], [10.22, 9.57, 9.8], [5.87, 2.63, 1.11], [1.6, 4.45, 3.08], [7.28, 7.45, 0.85], [7.59, 4.74, 1.08], [7.84, 2.4, 10.79], [5.37, 5.9, 8.69], [1.02, 6.03, 0.71], [10.35, 2.34, 6.27], [6.17, 10.64, 8.99], [2.04, 2.1, 1.86], [6.39, 8.59, 3.24], [8.88, 9.67, 4.15], [4.56, 9.78, 4.62], [5.58, 8.19, 9.61], [3.65, 4.28, 1.52], [3.5, 3.06, 8.01], [9.35, 2.3, 8.53], [9.6, 6.53, 0.33], [1.84, 2.81, 5.54], [3.74, 2.98, 3.71], [8.25, 10.48, 0.18], [8.38, 4.15, 4.6]], "Si": [[7.78, 10.35, 5.14], [0.54, 9.13, 1.92], [9.34, 2.6, 10.2], [2.66, 9.98, 7.35], [3.33, 2.18, 5.11], [8.21, 5.45, 5.62], [6.98, 5.84, 8.21], [7.41, 3.13, 1.13], [5.59, 10.06, 3.32], [9.22, 3.73, 3.26], [2.37, 8.81, 10.06], [10.99, 9.51, 8.33], [2.24, 7.11, 0.7], [2.53, 1.88, 8.56], [0.39, 2.27, 5.07], [9.84, 10.66, 11.02], [5.18, 8.86, 5.88], [1.62, 10.68, 4.59], [5.04, 9.54, 8.9], [4.32, 5.77, 1.77], [4.78, 6.81, 9.96], [9.3, 5.53, 10.17], [10.7, 6.3, 1.52], [9.48, 7.04, 7.53], [10.81, 1.37, 8.83], [10.12, 0.63, 6.31], [6.14, 7.07, 3.99], [2.7, 3.38, 2.47], [6.64, 6.07, 1.17]]}}, "density": {"method": "The volume that VASP's r²SCAN+rVV10 gave after the learned potential's quench.", "known_error": "It was 4% from the measured density (root mean square) in 45 oxide glasses and dense films.", "g_per_cm3": 2.67}, "thermal_conductivity": {"method": "Calculated by the harmonic theory of Allen and Feldman, in r²SCAN+rVV10 without spin, by our plane-wave PAW DFT code. That relaxed the cell's atoms again at its volume, to 0.003 eV/Å, and found its force constants by perturbation theory, at 500 eV and Γ. They were interpolated to 4×4×4 wavevectors, with the long-ranged forces of the Born charges. A mode's diffusivity sums its couplings to the others by the heat flux, and we gave that sum's delta function a Gaussian's standard deviation of 1.5 meV, which is four spacings of the lower half of the modes. The modes have Bose–Einstein statistics, and the structure is frozen at every temperature. Anharmonicity, the long free paths of sound waves, any electrons' heat and a film's interfaces are left out.", "known_error": "It usually reads low, and it failed its check on films. For about 55 bulk oxide glasses at room temperature, it gave a median 0.8 of the measured value, and 0.65 to 1.1 for eight in ten. About a quarter of those were measured as diffusivities, which we multiplied by our own heat capacities. For 19 oxide and nitride films the median was 0.8 too, but that range was 0.5 to 1.6, and it predicted the changes between one laboratory's films no better than assuming none. In–Zn and In–Ga–Zn oxides read 0.45 to 0.75, and no oxide of Hf or Zr could be checked. Other temperatures are nearly unchecked, and the cold values can be much lower still, as Si₃N₄'s was at 100 K.", "at_300_k_w_per_m_k": 0.859, "along_x_y_and_z_at_300_k_w_per_m_k": [0.846, 0.783, 0.95], "by_temperature_w_per_m_k": {"100 K": 0.392, "150 K": 0.57, "200 K": 0.697, "250 K": 0.79, "300 K": 0.859, "400 K": 0.953, "500 K": 1.01, "600 K": 1.05}}, "dielectric_response": {"method": "Perturbation theory in r²SCAN+rVV10 by our DFT code, on a shifted 2×2×2 mesh, with the ions' part from the harmonic modes at Γ. One soft mode can dominate that part in a cell.", "known_error": "These weren't themselves checked against measurements. In 356 oxide cells both constants were a median 2% above those of a method in VASP, whose static constant erred by about 25% against measured oxides. That one was 1.6 to 1.8 times too high for five of nine films with much La or Zr, and only 0.4 to 0.6 of the four highest measured constants, those of Nb₂O₅, SrTa₂O₆, LaLuO₃ and a bismuth borate.", "electronic_dielectric_constant": 3.05, "static_dielectric_constant": 8.64, "mean_born_charges_e": {"B": 1.69, "Ca": 2.36, "N": -2.18, "O": -1.87, "Si": 3.09}}, "notes_on_the_results": {"caution": ["In this cell, as last relaxed in r²SCAN+rVV10 by our DFT code, boron has only two neighbours within 2 Å at 1 of 3 sites. The learned potential's fast quench often leaves such atoms, which a real glass needn't have. In r²SCAN+rVV10, cells with them typically have a harmonic mode at 1,800 to 2,100 cm⁻¹, which cells without them lack."]}, "run_times": ["r²SCAN+rVV10 relaxation, perturbation theory with a field and Allen–Feldman sums in our DFT code (103 atoms): 400 s on 16 vCPUs (AMD EPYC)."]}